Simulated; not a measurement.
{"series": "on hydroxylated monoclinic HfO₂(-111), with 2.3 terminal OH and 2.3 bridging OH per nm²: M(C₅H₅)(NMe₂)₃ binds at O–H and loses NMe₂ as HNMe₂", "what_changes": "the central atom M", "about": "These values are gathered from the members' own records, and the series may have further members that aren't given here. A pair of members is compared in the methods that have both. The methods disagree on it if two put it in opposite orders, each by more than any stated margin, and it's otherwise too close to tell if one is within that margin. Signs are counted likewise. A percentage is null where the mean size is within the margin. Agreement between methods doesn't show that they're right.", "quantities": [{"quantity": "the adsorption energy, in eV", "methods_and_checks": ["Plane-wave PAW DFT on slabs in the DFT code, with no zero-point terms. A learned potential proposed the structures, r²SCAN+rVV10 converged them, and any other method is a single point on those. This sort of step missed our check against measurements. Against 4 measured apparent activation energies, of silanes with silica's OH and of water with Al–CH₃, with zero-point terms added, r²SCAN+rVV10 was off by 0.27 eV on average (31% of their mean size), and too low in 2. On the same structures the error was 0.26 eV (30%) in HSE06-D3(BJ), 0.28 eV (33%) in rev-vdW-DF2, 0.48 eV (56%) in RPBE. Of 5 differences over 0.3 eV between those cases, r²SCAN+rVV10 had the right sign in 3, and was off by 0.45 eV (55%) on average. One reference was measured in supercritical CO₂, and one is our slope through two measured rates. No barrier of a metal precursor, or on a nitride, was checked. As a rough test of energies, one molecule's ligand exchanges in r²SCAN+rVV10 released this share of a whole cycle's measured heat, which includes the film's condensation: 72% for Al₂O₃. RPBE has no dispersion term, so can put a state that dispersion binds, as it does a large adsorbed molecule, far too high. The methods' agreement is therefore also counted without it."], "members": [{"member": "Hf", "note": "Its own record lists a doubt. Its path starts with a bond already parted, so its barrier may be only a later part's.", "r²SCAN+rVV10": -1.5, "HSE06-D3(BJ)": -1.64, "rev-vdW-DF2": -1.07, "RPBE": 1.19, "ωB97M-V": -1.64}, {"member": "Zr", "note": "Its own record lists a doubt. Its largest rise ends at a product far above its lowest.", "r²SCAN+rVV10": -1.49, "HSE06-D3(BJ)": -1.62, "rev-vdW-DF2": -1.0, "RPBE": 1.66, "ωB97M-V": -1.58}], "agreement": {"margin": 0.03, "all methods but RPBE": {"on_each_member's_sign": {"agree": 2, "disagree": 0}, "on_each_pair's_order": {"agree": 0, "disagree": 0, "too_close_to_tell": 1}}, "all methods": {"on_each_member's_sign": {"agree": 0, "disagree": 2}, "on_each_pair's_order": {"agree": 0, "disagree": 0, "too_close_to_tell": 1}}, "HSE06-D3(BJ) against r²SCAN+rVV10": {"on_each_member's_sign": {"agree": 2, "disagree": 0}, "on_each_pair's_order": {"agree": 0, "disagree": 0, "too_close_to_tell": 1}, "mean_difference": -0.135, "mean_absolute_difference_as_percent_of_the_mean_size": 9.0, "mean_absolute_difference_in_changes_between_members_as_percent_of_their_mean_size": null}, "rev-vdW-DF2 against r²SCAN+rVV10": {"on_each_member's_sign": {"agree": 2, "disagree": 0}, "on_each_pair's_order": {"agree": 0, "disagree": 0, "too_close_to_tell": 1}, "mean_difference": 0.46, "mean_absolute_difference_as_percent_of_the_mean_size": 30.8, "mean_absolute_difference_in_changes_between_members_as_percent_of_their_mean_size": null}, "ωB97M-V against r²SCAN+rVV10": {"on_each_member's_sign": {"agree": 2, "disagree": 0}, "on_each_pair's_order": {"agree": 0, "disagree": 0, "too_close_to_tell": 1}, "mean_difference": -0.115, "mean_absolute_difference_as_percent_of_the_mean_size": 7.7, "mean_absolute_difference_in_changes_between_members_as_percent_of_their_mean_size": null}, "RPBE against r²SCAN+rVV10": {"on_each_member's_sign": {"agree": 0, "disagree": 2}, "on_each_pair's_order": {"agree": 0, "disagree": 0, "too_close_to_tell": 1}, "mean_difference": 2.92, "mean_absolute_difference_as_percent_of_the_mean_size": 195.3, "mean_absolute_difference_in_changes_between_members_as_percent_of_their_mean_size": null}}}, {"quantity": "the reaction energy, in eV", "methods_and_checks": ["Plane-wave PAW DFT on slabs in the DFT code, with no zero-point terms. A learned potential proposed the structures, r²SCAN+rVV10 converged them, and any other method is a single point on those. This sort of step missed our check against measurements. Against 4 measured apparent activation energies, of silanes with silica's OH and of water with Al–CH₃, with zero-point terms added, r²SCAN+rVV10 was off by 0.27 eV on average (31% of their mean size), and too low in 2. On the same structures the error was 0.26 eV (30%) in HSE06-D3(BJ), 0.28 eV (33%) in rev-vdW-DF2, 0.48 eV (56%) in RPBE. Of 5 differences over 0.3 eV between those cases, r²SCAN+rVV10 had the right sign in 3, and was off by 0.45 eV (55%) on average. One reference was measured in supercritical CO₂, and one is our slope through two measured rates. No barrier of a metal precursor, or on a nitride, was checked. As a rough test of energies, one molecule's ligand exchanges in r²SCAN+rVV10 released this share of a whole cycle's measured heat, which includes the film's condensation: 72% for Al₂O₃. RPBE has no dispersion term, so can put a state that dispersion binds, as it does a large adsorbed molecule, far too high. The methods' agreement is therefore also counted without it."], "members": [{"member": "Hf", "note": "Its own record lists a doubt. Its path starts with a bond already parted, so its barrier may be only a later part's.", "r²SCAN+rVV10": -3.12, "HSE06-D3(BJ)": -3.31, "rev-vdW-DF2": -2.57, "RPBE": -0.43, "ωB97M-V": -3.35}, {"member": "Zr", "note": "Its own record lists a doubt. Its largest rise ends at a product far above its lowest.", "r²SCAN+rVV10": -3.24, "HSE06-D3(BJ)": -3.43, "rev-vdW-DF2": -2.69, "RPBE": -0.53, "ωB97M-V": -3.46}], "agreement": {"margin": 0.03, "all methods but RPBE": {"on_each_member's_sign": {"agree": 2, "disagree": 0}, "on_each_pair's_order": {"agree": 1, "disagree": 0}}, "all methods": {"on_each_member's_sign": {"agree": 2, "disagree": 0}, "on_each_pair's_order": {"agree": 1, "disagree": 0}}, "HSE06-D3(BJ) against r²SCAN+rVV10": {"on_each_member's_sign": {"agree": 2, "disagree": 0}, "on_each_pair's_order": {"agree": 1, "disagree": 0}, "mean_difference": -0.19, "mean_absolute_difference_as_percent_of_the_mean_size": 6.0, "mean_absolute_difference_in_changes_between_members_as_percent_of_their_mean_size": 0.0}, "rev-vdW-DF2 against r²SCAN+rVV10": {"on_each_member's_sign": {"agree": 2, "disagree": 0}, "on_each_pair's_order": {"agree": 1, "disagree": 0}, "mean_difference": 0.55, "mean_absolute_difference_as_percent_of_the_mean_size": 17.3, "mean_absolute_difference_in_changes_between_members_as_percent_of_their_mean_size": 0.0}, "ωB97M-V against r²SCAN+rVV10": {"on_each_member's_sign": {"agree": 2, "disagree": 0}, "on_each_pair's_order": {"agree": 1, "disagree": 0}, "mean_difference": -0.225, "mean_absolute_difference_as_percent_of_the_mean_size": 7.1, "mean_absolute_difference_in_changes_between_members_as_percent_of_their_mean_size": 8.3}, "RPBE against r²SCAN+rVV10": {"on_each_member's_sign": {"agree": 2, "disagree": 0}, "on_each_pair's_order": {"agree": 1, "disagree": 0}, "mean_difference": 2.7, "mean_absolute_difference_as_percent_of_the_mean_size": 84.9, "mean_absolute_difference_in_changes_between_members_as_percent_of_their_mean_size": 16.7}}}]}